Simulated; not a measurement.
{"subject": "Segregation of P in place of Al to the Σ5 (310)[001] symmetric tilt boundary of RhAl (CsCl type)", "series": ["Guests in place of Al at the Σ5 (310)[001] symmetric tilt boundary of RhAl (CsCl type), in which the guest changes", "P in place of Al at the grain boundaries of RhAl (CsCl type), in which the boundary changes"], "method": "Plane-wave PAW r²SCAN, at a cutoff of 450 eV, with no spin–orbit coupling, zero-point energy or entropy. The periodic cell has 156 sites and one guest for every 0.84 nm² of the boundary, 8.9 Å from its images. Its size is fixed, and its second boundary, whose atoms are held, is 12.7 Å away. The learned potential PET-MAD proposed forms at the boundary from 33 starts. r²SCAN relaxed 4 of those forms, mostly the likeliest to be lowest. The perfect crystal, in a cell of 128 sites, was searched likewise. Throughout, the perfect crystal included, the guest replaces one Al atom. It may prefer another sort of site, which isn't compared here. A guest beside a vacancy wasn't tried, and a large one may lie lower there. Relaxations ran to 0.015 eV/Å, looser than the program's default, on 5 k-points with a Gaussian smearing of 0.25 eV. Each energy is a single point on 27 k-points, at a smearing of 0.15 eV, with a search for lower electronic states, extrapolated to no smearing. In those the program solves a few k-points and interpolates to the rest, which isn't its default, and the search's trials take a coarser mesh. The other cells' meshes are about as dense. The other methods are such single points on r²SCAN's lowest structures, scaled to their own volume of RhAl: PBEsol (360 eV, lengths × 0.9977) and RPBE (360 eV, lengths × 1.0142). Neighbours are an element's atoms up to 1.25 times as far as its nearest. A segregation energy is a form's energy less that of the guest's lowest form in the perfect crystal, so a negative one means that the boundary binds it. Whether the guest would dissolve or precipitate isn't tested.", "known_errors": "In our tests on 6 cases in conducting compounds, twice the area moved the lowest segregation energy by 0.03 eV on average (3% of the mean size, and at most 0.05 eV), and the change in the work of separation by 0.02 eV on average (2% of the mean size, and at most 0.03 eV). Harder searches on other potentials found a form over 0.05 eV lower, in the bulk or at the boundary, in 1 of 20 random cases, and on the faces in 1 of 20. The wider cells were of NiAl, RuAl and TiN, the searches were in those, ZrN and TaN, and neither had a silicide or an antisite.", "lab_check": "Too few measurements could be compared to pass or fail our segregation energies in conducting compounds. Against the only one, a loosely measured free energy in NiAl, r²SCAN bound the guest too strongly, by 438% of the measured size.", "clean_boundary": {"method": "r²SCAN", "crystal": "CsCl type", "sigma": 5, "disorientation_deg": 36.87, "energy_J_m2": 1.503, "excess_volume_A": 0.47, "work_of_separation_J_m2": 3.5, "roomiest_hole_radius_A": 2.24, "roomiest_hole_radius_in_the_bulk_A": 1.67, "repeat_in_coincidence_cells": 1, "found_by": "A search of 1,000 trials on interatomic potentials, ranked by the learned PET-MAD, varied the grains' slide, the boundary's number of atoms and its repeat, at the crystal's composition. r²SCAN relaxed the lowest candidates, and this is the lowest of those that ended soundly, or the simplest that ties with it."}, "in_the_perfect_crystal": [{"form": "in place of Al", "r²SCAN": {"site_without_the_guest": {"neighbours": "8 Rh at a mean 2.58 Å and 6 Al at a mean 2.98 Å", "Voronoi_volume_A3": 13.2}, "guest_to_neighbours_A": {"Rh": [2.51, 2.51, 2.51, 2.51, 2.51, 2.51, 2.51, 2.51], "Al": [3.03, 3.03, 3.03, 3.03, 3.04, 3.04]}, "guest_Voronoi_volume_A3": 12.5, "largest_move_of_the_host_A": 0.07, "guest_Bader_charge_e": -0.18}}], "at_the_boundary": [{"form": "off its site, 0.2 Å from the plane, with one Al site left empty 1.8 Å away", "such_places_per_nm2": 7.13, "r²SCAN": {"site_without_the_guest": {"neighbours": "8 Rh at a mean 2.64 Å and 5 Al at a mean 3.01 Å", "Voronoi_volume_A3": 14.4}, "guest_off_that_site_A": 1.84, "guest_to_neighbours_A": {"Rh": [2.26, 2.26, 2.36, 2.36, 2.39, 2.4], "Al": [2.55, 3.15]}, "guest_Voronoi_volume_A3": 13.4, "largest_move_of_the_host_A": 0.28, "guest_Bader_charge_e": -0.19, "segregation_energy_eV": -1.66}}, {"form": "in place of Al, 1.3 Å from the plane", "such_places_per_nm2": 7.13, "r²SCAN": {"site_without_the_guest": {"neighbours": "6 Rh at a mean 2.55 Å and 6 Al at a mean 2.90 Å", "Voronoi_volume_A3": 14.2}, "guest_to_neighbours_A": {"Rh": [2.41, 2.41, 2.45, 2.45, 2.71, 2.72], "Al": [2.42, 2.9, 2.96, 3.02, 3.02]}, "guest_Voronoi_volume_A3": 13.7, "largest_move_of_the_host_A": 0.17, "guest_Bader_charge_e": -0.6, "segregation_energy_eV": -1.47}}, {"form": "in place of Al, 3.1 Å from the plane (the tightest site)", "such_places_per_nm2": 7.13, "r²SCAN": {"site_without_the_guest": {"neighbours": "8 Rh at a mean 2.57 Å and 6 Al at a mean 3.02 Å", "Voronoi_volume_A3": 13.2}, "guest_to_neighbours_A": {"Rh": [2.33, 2.33, 2.49, 2.49, 2.55, 2.56, 2.57, 2.57], "Al": [3.02, 3.03, 3.04, 3.04, 3.11, 3.28]}, "guest_Voronoi_volume_A3": 12.4, "largest_move_of_the_host_A": 0.16, "guest_Bader_charge_e": -0.08, "segregation_energy_eV": -1.07}}, {"form": "in place of Al, on the plane (the roomiest site)", "such_places_per_nm2": 3.56, "r²SCAN": {"site_without_the_guest": {"neighbours": "8 Rh at a mean 2.71 Å and 6 Al at a mean 3.10 Å", "Voronoi_volume_A3": 15.7}, "guest_off_that_site_A": 0.36, "guest_to_neighbours_A": {"Rh": [2.41, 2.41, 2.51, 2.52, 2.68, 2.71, 2.98, 2.98], "Al": [2.89, 3.18, 3.19, 3.2, 3.46, 3.46]}, "guest_Voronoi_volume_A3": 15.1, "largest_move_of_the_host_A": 0.1, "guest_Bader_charge_e": -0.27, "segregation_energy_eV": -0.89}}], "lowest_form": {"segregation_energy_eV": {"r²SCAN": -1.66, "PBEsol": -1.32, "RPBE": -1.48}, "agreement": "The methods agree on the sign. In r²SCAN, PBEsol and RPBE the boundary binds the guest. They span 0.34 eV, or 20% of the largest."}, "cohesion": {"method": "The cell is parted at a weak cut, though not the weakest, by 13 Å of vacuum, with a dipole correction, and relaxed. The change in the work of separation is the guest's energy on the faces less that in its lowest form at the boundary (Rice and Wang's measure), so a positive one strengthens it and a negative one embrittles it. This is ideal brittle parting, with no plasticity, and it matters only as far as the guest gathers there. r²SCAN relaxed 4 of the potential's forms on the faces.", "lab_check": "Too few measurements could be compared to pass or fail our changes to cohesion in conducting compounds. r²SCAN had the right sign for 0 of 2 guests that mechanical tests find to strengthen NiAl's boundaries, or for 2 of 2 with the guest left where the cut finds it. No other compound was checked.", "with_the_guest_in_its_lowest_form_on_or_just_under_either_face": {"form": "1.1 Å beneath the outermost plane of a face that ends in Al, though open to the vacuum, with one Al site left empty 3.0 Å away", "r²SCAN": {"site_without_the_guest": {"neighbours": "4 Rh at a mean 2.49 Å and 3 Al at a mean 2.90 Å"}, "guest_off_that_site_A": 2.95, "guest_to_neighbours_A": {"Rh": [2.29, 2.29, 2.38, 2.38], "Al": [2.68, 3.1]}, "largest_move_of_the_host_A": 0.14, "guest_Bader_charge_e": -0.17, "change_in_work_function_eV": 0.07, "segregation_energy_eV": -2.95}, "change_in_work_of_separation_eV_per_guest": {"r²SCAN": -1.3, "PBEsol": -1.28, "RPBE": -1.25}, "at_this_coverage": {"r²SCAN": {"J_m2": -0.25, "percent_of_the_clean_work": -7.1}}, "agreement": "The methods agree on the sign. In r²SCAN, PBEsol and RPBE it lowers the work of this parting, which may not be the easiest. They span 0.05 eV, or 4% of the largest."}, "with_the_guest_left_where_that_cut_finds_it": {"form": "in place of Al, 0.8 Å beneath the outermost plane of a face that ends in Rh, though open to the vacuum", "r²SCAN": {"site_without_the_guest": {"neighbours": "6 Rh at a mean 2.55 Å and 4 Al at a mean 2.97 Å"}, "guest_to_neighbours_A": {"Rh": [2.32, 2.32, 2.38, 2.38, 2.62, 2.62], "Al": [2.94, 3.04, 3.07, 3.07]}, "largest_move_of_the_host_A": 0.18, "guest_Bader_charge_e": -0.09, "change_in_work_function_eV": 0.11, "segregation_energy_eV": -2.34}, "change_in_work_of_separation_eV_per_guest": {"r²SCAN": -0.68, "PBEsol": -0.83, "RPBE": -0.62}, "at_this_coverage": {"r²SCAN": {"J_m2": -0.13, "percent_of_the_clean_work": -3.7}}, "agreement": "The methods agree on the sign. In r²SCAN, PBEsol and RPBE it lowers the work of this parting, which isn't the easiest. They span 0.21 eV, or 25% of the largest."}}, "structure": {"about": "The lowest form at the boundary, relaxed in r²SCAN, in Å, from the guest outwards. The boundary is normal to z.", "cell": [[8.936, 0.0, 0.0], [0.0, 9.419, 0.0], [0.0, 0.0, 25.427]], "atoms": "P 0.00 0.00 0.00; Rh 1.48 1.28 -1.13; Rh -1.48 1.28 -1.13; Rh -1.49 -1.80 0.29; Rh 1.49 -1.80 0.29; Rh -1.46 1.11 1.54; Rh 1.46 1.11 1.54; Al 0.00 -0.78 2.42; Al 0.00 3.15 0.20; Al 2.96 -0.66 -1.77; Al -2.96 -0.66 -1.77; Al 0.00 -3.42 -1.13; Al 0.00 2.15 -2.90; Al -3.01 -0.74 2.23; Al 3.01 -0.74 2.23; Al 0.00 -3.57 1.53; Al 0.00 2.08 3.31; Rh 1.51 -2.52 -2.86; Rh -1.51 -2.52 -2.86; Rh 1.51 0.26 -3.83; Rh -1.51 0.26 -3.83; Al 2.95 3.00 0.21; Al -2.95 3.00 0.21; Rh 1.50 -2.62 3.31; Rh -1.50 -2.62 3.31; Rh -1.50 0.17 4.28; Rh 1.50 0.17 4.28; Al 3.00 2.17 -2.89; Al -3.00 2.17 -2.89; Al 2.96 -3.48 -1.10; Rh 1.48 4.05 -1.87; Rh -1.49 4.05 -1.87; Al -2.97 -3.48 -1.09; Rh 4.47 1.26 -1.10; Rh -1.49 3.94 2.30; Rh 1.49 3.94 2.30; Rh 4.47 -1.83 0.26; Rh -4.47 1.18 1.53; Al -2.99 -3.58 1.53; Al 2.99 -3.58 1.53; Al -2.99 2.07 3.31; Al 3.00 2.07 3.31; Al 0.00 -1.59 -4.69; Al 0.00 -1.70 5.21; Al 0.00 1.17 -5.66; Al 2.97 -1.61 -4.74; Al 0.00 -4.45 -3.75; Al -2.98 -1.61 -4.74; Rh 4.47 -2.51 -2.84; Rh 1.49 3.10 -4.76; Rh -1.49 3.10 -4.76; Rh 4.47 0.24 -3.82; Rh -4.47 -2.61 3.31; Rh -1.49 3.00 5.20; Rh 1.49 3.00 5.20; Rh -4.47 0.16 4.28; Al 0.00 -4.56 4.21; Al 0.00 1.11 6.13; Al -2.98 -1.70 5.20; Al 2.98 -1.70 5.20; Rh 4.47 4.05 -1.86; Rh -4.47 3.96 2.31; Al 2.97 1.17 -5.66; Al -2.97 1.17 -5.66; Al 2.97 -4.44 -3.75; Al -2.97 -4.44 -3.75; Rh 1.48 -3.51 -5.66; Rh -1.49 -3.51 -5.65; Rh 1.48 -0.72 -6.65; Rh -1.49 -0.72 -6.65; Al -2.98 -4.56 4.21; Al 2.98 -4.56 4.21; Al 2.98 1.11 6.14; Al -2.98 1.11 6.14; Rh 4.47 3.09 -4.76; Rh -1.49 -3.60 6.10; Rh 1.49 -3.60 6.10; Rh 1.49 -0.77 7.10; Rh -1.49 -0.77 7.10; Rh -4.47 3.00 5.20; Al 0.00 4.02 -6.63; Rh 1.49 2.10 -7.54; Rh -1.49 2.10 -7.54; Al 0.00 -2.63 -7.54; Rh 4.47 -3.52 -5.64; Rh 4.47 -0.72 -6.64; Al 0.00 3.95 7.08; Al 2.98 4.02 -6.63; Al -2.98 4.02 -6.63; Rh -4.47 -3.60 6.10; Rh 1.49 2.06 8.00; Rh -1.49 2.06 8.00; Rh 4.47 -0.78 7.10; Al 0.00 -2.68 8.01; Al 2.98 -2.63 -7.54; Al -2.98 -2.63 -7.54; Al 0.00 0.22 -8.52; Al 2.98 3.95 7.09; Al -2.98 3.95 7.09; Al 2.98 -2.68 8.01; Al -2.98 -2.68 8.01; Al 0.00 0.18 8.98; Rh 4.47 2.10 -7.54; Al 2.98 0.22 -8.52; Al -2.98 0.22 -8.52; Rh 4.47 2.05 8.01; Al 2.98 0.18 8.98; Al -2.98 0.18 8.98; Rh 1.49 -4.48 -8.48; Rh -1.49 -4.48 -8.48; Rh 1.49 -1.74 -9.44; Rh -1.49 -1.74 -9.44; Al 0.00 3.02 -9.43; Rh 1.49 -4.52 8.93; Rh -1.49 -4.52 8.93; Rh 1.49 -1.76 9.89; Rh -1.49 -1.76 9.89; Al 2.98 3.02 -9.43; Al -2.98 3.02 -9.43; Al 0.00 3.00 9.90; Rh 4.47 -4.48 -8.47; Rh -1.49 1.11 -10.41; Rh 1.49 1.11 -10.41; Rh 4.47 -1.74 -9.43; Al 2.98 3.00 9.90; Al -2.98 3.00 9.90; Rh 4.47 -4.52 8.93; Rh 4.47 -1.76 9.89; Rh 1.49 1.10 10.87; Rh -1.49 1.10 10.87; Al 0.00 -3.62 -10.55; Al 0.00 -0.78 -11.18; Rh -4.47 1.11 -10.41; Al 2.98 -3.62 -10.55; Al -2.98 -3.62 -10.55; Al 0.00 -3.62 11.01; Al 2.98 -0.78 -11.18; Al -2.98 -0.78 -11.18; Al 0.00 -0.78 11.64; Rh 4.47 1.10 10.87; Rh 1.49 3.89 -11.19; Rh -1.49 3.89 -11.19; Al 2.98 -3.62 11.01; Al -2.98 -3.62 11.01; Al 2.98 -0.78 11.64; Al -2.98 -0.78 11.64; Rh 1.49 3.89 11.65; Rh -1.49 3.89 11.65; Al 0.00 2.06 -12.48; Rh 4.47 3.89 -11.19; Rh 1.49 -2.50 -12.48; Rh -1.49 -2.50 -12.48; Al 2.98 2.06 -12.48; Al -2.98 2.06 -12.48; Rh 4.47 3.89 11.65; Rh 4.47 -2.50 -12.48"}, "run_times": ["relaxations with the learned potential PET-MAD, which propose the guest's sites, 3 runs (128 to 156 atoms): 65 to 102 s each on 16 vCPUs (AMD EPYC).", "r²SCAN relaxation, 8 runs (128 to 156 atoms): 104 to 1,235 s each on 8 vCPUs (AMD EPYC, AMD EPYC 9755, Intel Xeon).", "r²SCAN single point, with a search for lower electronic states, in the DFT code, 2 runs (128 to 156 atoms): 32 to 66 s each on one H100.", "r²SCAN single point, with a search for lower electronic states, in the DFT code, 6 runs (128 to 156 atoms): 335 to 1,532 s each on 16 vCPUs (AMD EPYC, AMD EPYC 9755, Intel Xeon).", "PBEsol stresses of the perfect crystal, for its lattice, in the DFT code (2 atoms): 10 s on 16 vCPUs (AMD EPYC).", "PBEsol single point, with a search for lower electronic states, in the DFT code, 2 runs (128 to 156 atoms): 61 to 424 s each on 16 vCPUs (AMD EPYC, Intel Xeon).", "PBEsol single point, with a search for lower electronic states, in the DFT code, 3 runs (128 to 156 atoms): 21 to 43 s each on one H100.", "RPBE stresses of the perfect crystal, for its lattice, in the DFT code (2 atoms): 8 s on 16 vCPUs (AMD EPYC).", "RPBE single point, with a search for lower electronic states, in the DFT code, 2 runs (128 to 156 atoms): 134 to 236 s each on 16 vCPUs (AMD EPYC).", "RPBE single point, with a search for lower electronic states, in the DFT code, 3 runs (128 to 156 atoms): 17 to 36 s each on one H200.", "PBEsol single point, with a search for lower electronic states, in the DFT code, 2 runs (156 atoms): 23 to 37 s each on one H200.", "r²SCAN relaxation (156 atoms): 18 s on one H200.", "r²SCAN relaxation, 3 runs (156 atoms): 184 to 559 s each on 16 vCPUs (AMD EPYC).", "r²SCAN relaxation, 2 runs (156 atoms): 12 to 14 s each on one H100.", "r²SCAN single point, with a search for lower electronic states, in the DFT code (156 atoms): 58 s on one H200.", "r²SCAN single point, with a search for lower electronic states, in the DFT code, in which at least one calculation stopped for want of memory: 173 s on 16 vCPUs (AMD EPYC).", "r²SCAN single point, with a search for lower electronic states, in the DFT code (156 atoms): 660 s on 32 vCPUs (AMD EPYC).", "RPBE single point, with a search for lower electronic states, in the DFT code, 2 runs (156 atoms): 34 to 40 s each on one H100."]}